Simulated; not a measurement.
{"formula": "CaLa2NbO6", "space_group": "R-3", "property": "electric field gradients and quadrupole couplings", "method": {"name": "r²SCAN", "program": "dft", "known_error": "In our tests on 74 crystals, none a known magnet or with a U, 83 quadrupole couplings lay typically 10% from the measured ones, but small ones can be far off, and in four salts with nearly degenerate d orbitals Fe's Mössbauer splittings were mostly 1.6 to 3 times too large."}, "notes": ["The gradients are for atoms at rest. Vzz is the tensor's principal value of largest size. A coupling is the size of eQVzz/h, for the isotope's tabulated quadrupole moment Q (Stone, IAEA, INDC(NDS)-0833, 2021).", "The gradients are those of the magnetic state, whose order, uneven filling of the orbitals or slight distortion can give a site a gradient or an asymmetry that the structure's symmetry forbids. Where it makes a site's atoms differ, the largest is given. An NQR line leaves out the hyperfine field of that order, which would split it.", "The remaining notes are on the crystal's structure and ground state.", "r²SCAN can choose the wrong magnetic order, or give one to a crystal that really has none."], "caution": "Some of these results are doubtful; see the notes after them.", "structure": {"cell": {"a": 6, "c": 13.705}, "sites": [["Ca", "3a", 0, 0, 0], ["La", "6c", 0, 0, 0.2645], ["Nb", "3b", 0, 0, 0.5], ["O", "18f", 0.0294, 0.408, 0.2497]], "relaxed_in": "r²SCAN", "starting_structure": "a calculated one from the Alexandria database"}, "values": {"sites": {"Ca": {"Vzz_1e21_V_per_m2": 3.28, "asymmetry": 0.0, "isotope": "43Ca", "quadrupole_coupling_size_MHz": 3.24, "highest_NQR_line_MHz": 0.693}, "La": {"Vzz_1e21_V_per_m2": 18.1, "asymmetry": 0.0, "isotope": "139La", "quadrupole_coupling_size_MHz": 90.0, "highest_NQR_line_MHz": 19.3}, "Nb": {"Vzz_1e21_V_per_m2": -8.52, "asymmetry": 0.0, "Vzz_axis": "along c", "isotope": "93Nb", "quadrupole_coupling_size_MHz": 65.9, "highest_NQR_line_MHz": 11.0}, "O": {"Vzz_1e21_V_per_m2": 1.38, "asymmetry": 0.82, "isotope": "17O", "quadrupole_coupling_size_MHz": 0.856, "highest_NQR_line_MHz": 0.233}}}, "ground_state": {"method": "r²SCAN", "program": "dft", "energy_above_hull_meV_per_atom": 74, "magnetic_order": "ferromagnetic", "kind_of_order_is_decided_in_this_method": false}, "notes_on_the_results": {"notes": ["By Löwdin's projections, Nb's d orbitals hold 3.23 electrons, and dxy + dx²−y² − (dxz + dyz)/2 − dz² is −0.52, with z along the axis of Vzz. These counts move charge from anions to cations, so they compare only between sites with like neighbours, and to about 0.03 electron. A positive imbalance makes Vzz more positive, but uneven p orbitals, which aren't counted, often outweigh it.", "Where the asymmetry is near 1, Vzz's sign and axis say little.", "The remaining notes are on the crystal's structure and ground state.", "The magnetic order is undecided, since the lowest states are too close to rank with confidence.", "The gap depends on the order: in r²SCAN and on the same k-points, another state, with opposed spins and no net moment, has a gap that is 0.14 eV wider.", "Without a U, the gap in r²SCAN of a compound with moments on an open d shell can be several times too narrow."]}, "run_times": {"this_property": ["r²SCAN single point with electric field gradients (10 atoms, 400 k-points, spin-polarised): 12 s on 16 vCPUs (AMD EPYC).", "r²SCAN single point (10 atoms, 400 k-points, spin-polarised): 14 s on 16 vCPUs (AMD EPYC).", "Together these used 6.9 vCPU-minutes."]}}